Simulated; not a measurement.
{"formula": "K2TeOF4", "space_group": "Cmcm", "property": "refractive index and optical absorption", "method": {"name": "r²SCAN by independent particles, moved to HSE06's gap, without excitons, local fields, phonons or spin–orbit coupling", "program": "dft", "known_error": "In our tests on 54 crystals with direct gaps over 1.2 eV, it missed the refractive index measured below the gap by 3% on average, while Abbe numbers were about a quarter too high, and absorption near the edge was often only half the measured."}, "notes": ["If p, d or f levels of Te form a band edge, spin–orbit coupling mixes them, which can brighten a weak or forbidden transition, though not one that parity forbids, and can shrink the spread between polarisations.", "The onsets share the error of HSE06's gap. In our tests on 19 crystals other than halides to which it gave over 6 eV, HSE06 missed the measured gap, mostly an edge of absorption, by 0.65 eV on average, and was usually too narrow.", "Coordinates of k are in the reciprocal axes of the conventional cell.", "The remaining notes are on the crystal's structure and ground state.", "The gap of a halide in r²SCAN is typically 25 to 35% too narrow, by our tests."], "values": {"refractive_index_at_long_wavelengths": 1.57, "electronic_permittivity": 2.46, "refractive_index_at_589_nm": 1.58, "refractive_index_at_589_nm_by_polarisation": {"along a": 1.59, "along b": 1.57, "along c": 1.59}, "birefringence_at_long_wavelengths": 0.023, "birefringence_at_589_nm": 0.023, "abbe_number": 47, "onset_of_direct_absorption_at_1_per_μm_eV": 6.58, "onset_above_band_gap_eV": 0.12, "onset_of_direct_absorption_at_10_per_μm_eV": 6.73, "direct_absorption_at_589_nm_per_μm": 0, "efficiency_of_an_ideal_solar_cell_0.5_μm_thick_by_direct_absorption_percent": 0.0}, "structure": {"cell": {"a": 6.257, "b": 13.48, "c": 6.638}, "sites": [["K", "4c", 0, 0.0616, 0.25], ["K", "4c", 0, 0.7463, 0.25], ["Te", "4c", 0, 0.3943, 0.25], ["O", "4c", 0, 0.2612, 0.25], ["F", "16h", 0.2401, 0.3892, 0.0346]], "relaxed_in": "r²SCAN", "starting_structure": "a calculated one from the Materials Project"}, "ground_state": {"method": "r²SCAN", "program": "dft", "energy_above_hull_meV_per_atom": 9, "magnetic_order": "none"}, "notes_on_the_results": {"notes": ["Every transition is moved up by 1.06 eV, which makes the least direct gap 6.58 eV, as in HSE06. The band gap in HSE06 is 6.46 eV, and without phonons nothing is absorbed between the two.", "The transition across r²SCAN's least direct gap, at a point near k = (0, 1, 0.16), is weak: its Kane energy 2|p|²/m is 0.43 eV, as a mean over polarisations (0.16 along a, 0.00 along b and 1.1 along c). That is summed over the 2 transitions within about 0.03 eV of the lowest. The first transition at that point whose mean Kane energy is 1 eV or more lies 0.39 eV higher.", "Some polarisation reaches 1 per μm at 6.58 eV, and at 6.67 eV all of them do, a spread of 0.08 eV. By axis, it is first reached at 6.67 eV along a, 6.61 eV along b and 6.58 eV along c.", "Up to 14 eV, the mean ε₂, smoothed, has peaks of 2.8 at 7.2 eV, 3.3 at 7.8 eV, 3.0 at 10.1 eV and 2.5 at 10.8 eV."]}, "run_times": {"this_property": ["HSE06 single point with band energies (16 atoms, 3×3×3 k-mesh, bands at 9 k-points): 24 s on 16 vCPUs (AMD EPYC).", "r²SCAN single point with independent-particle optics, 2 runs (16 atoms, 72 k-points): 17 s (1 k-point for the optics, 38 empty bands) and 7.0 min (61 empty bands) on 4 vCPUs (AMD EPYC).", "Together these used 35 vCPU-minutes."]}}